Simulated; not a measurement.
{"formula": "SrAg2Au3", "space_group": "Cmcm", "property": "orbital make-up of the electronic states", "method": {"name": "r²SCAN, with Löwdin's projections of the states", "program": "our DFT code", "known_error": "In our tests on 61 crystals, our DFT code and VASP agreed within 0.05 eV on a centre and 1 point on a share nine times in ten, but another choice of orbitals often changes a share by 10 to 60% of itself, and typically moves a centre by 0.1 eV, or by 0.3 for an early metal's d and 0.7 for a metal's p."}, "notes": ["Our DFT code projects the states on free atoms' orbitals, made orthogonal by Löwdin's method, and our own script averages over energy, so counts and shares are approximate.", "A shell's centre is the mean energy of the middle 80% of its filled states, over all its element's atoms, and its marks are the means around their 10% and 90% points. Its count includes its share of the bonds, so a formally empty shell has one too.", "Energies are from the Fermi level, and states are counted down to −12 eV. A shell may have gaps between its marks, so its centre is a mean and needn't be a level. Weight in a distant band can pull a mark far out, and the centre too.", "Densities of states are of both spins, and are converged to about 5%, except beside narrow peaks and in dips. Those at the Fermi level are averaged over about 0.1 eV, so beside a steep edge they take in its tail.", "The empty d shell of Sr is projected on for the shares, and not for the counts.", "The d shell of Sr is wide enough to take in part of the neighbours' states, so its weight at the Fermi level can be too high.", "These states are calculated without spin–orbit coupling, which would split Au 5d."], "caution": "Some of these results are doubtful; see the notes after them.", "structure": {"cell": {"a": 10.438, "b": 9.533, "c": 5.468}, "sites": [["Sr", "4c", 0, 0.2162, 0.25], ["Ag", "8e", 0.2639, 0, 0], ["Au", "4c", 0, 0.5588, 0.25], ["Au", "8g", 0.1885, 0.7627, 0.25]], "relaxed_in": "r²SCAN", "starting_structure": "a calculated one from the Alexandria database"}, "values": {"filled_shells": {"Ag 4d": {"electrons_per_atom": 9.9, "centre_eV": -4.67, "lower_mark_eV": -6.1, "upper_mark_eV": -3.0}, "Au 5d": {"electrons_per_atom": 9.8, "centre_eV": -4.28, "lower_mark_eV": -5.9, "upper_mark_eV": -2.8}}, "states_at_the_fermi_level_per_eV_per_atom": 0.33, "mean_states_per_eV_per_atom_in_ranges_from_the_fermi_level": {"−1.5 to 0 eV": 0.26, "−0.3 to 0 eV": 0.29, "0 to 0.3 eV": 0.32, "0 to 1.5 eV": 0.35}, "shares_at_the_fermi_level_percent": {"Sr 4d": 15, "Au 5d": 9, "Ag 4d": 5, "the rest": 70}, "states_at_the_fermi_level_per_eV_per_atom_of_its_element": {"Sr 4d": 0.3, "Ag 4d": 0.054, "Au 5d": 0.061}}, "ground_state": {"method": "r²SCAN", "program": "our DFT code", "energy_above_hull_meV_per_atom": 70, "magnetic_order": "none"}, "notes_on_the_results": {"notes": ["Within 1.5 eV of the Fermi level the density of states, per eV and atom and averaged over about 0.1 eV, is highest (0.42) at +1.00 eV. Within 1.5 eV of the Fermi level it is lowest (0.15) at −0.80 eV.", "The rest of the states lies in shells that aren't named, such as most elements' outer s, or in no orbital, as between the atoms. At the Fermi level it is so large that the named shells are a poor description. Most metals' empty p shells aren't projected on, so their neighbours' counts and shares take in part of that weight."]}, "run_times": {"this_property": ["Our DFT code, r²SCAN single point with density of states, 2 runs (12 atoms, 175 k-points, 1,200-point k-mesh for the density of states): 75 to 94 s each on 16 vCPUs (Intel Xeon).", "Of these, the runs added for the analysis of the shells (methods run: r²SCAN) used 25 vCPU-minutes.", "Of these, the runs added for the analysis of the Fermi level (methods run: r²SCAN) used 20 vCPU-minutes.", "A calculation may also rest on runs that weren't added for it."]}}